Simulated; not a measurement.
{"material": "Ni₃Si on 3C-SiC(001)", "family": "contacts to silicon carbide", "design": {"semiconductor": "3C-SiC", "face": "(001)", "contact": "Ni3Si"}, "name": "Ni₃Si on 3C-SiC(001)", "semiconductor": "3C-SiC", "semiconductor_face": "(001)", "contact": "Ni3Si", "contact_structure": "Cu₃Au type", "contact_space_group": "Pm-3m", "spin": "none, so any magnetic order is left out", "terminating_element": null, "segregated_element": null, "method": "Periodic cells of alternating semiconductor and contact, each with two interfaces and its own orientation of the contact, which takes the strain. The learned potential PET-MAD chose each cell's endings and arrangement. Our DFT code then relaxed all but the semiconductor's middle in r²SCAN (PAW, 480 eV). A barrier joins r²SCAN's Fermi level to the bulk's HSE06 band edges through the electrostatic potential in that middle, with spin–orbit coupling in the valence edge. It and the interface energy are means of the cell's two interfaces. The interface energy is against the bulk semiconductor and the strained contact, whose strain energy is the learned potential's, at the chemical potentials given, which are in the middle of any range that is left free, and against the pure element for any added atoms. That with no reservoir has each cell at the potentials that favour it least, of those that the two crystals allow. A relaxation has settled once its forces are under 0.12 eV/Å and the next step promises under 0.03 eV, or once they are under 0.35 eV/Å and two steps have gained under 0.03 eV.", "check_against_measurements": {"summary": "This method failed its comparison with measurements on such contacts. Against 8 published barriers of cleanly laid or reacted contacts on bare 6H-SiC, it was 0.39 eV off (root mean square), and 0.18 eV too high on average. Seven more, on oxygen-covered 3C-SiC, were 0.71 eV too low. Over all 15, the difference between two contacts was 0.51 eV off, which is worse than the 0.41 eV of predicting none, and had the right sign in only 12 of 23 pairs that differ by 0.2 eV or more. Most compounds, and interface energies, are unchecked. The calculated gaps are 0.11 to 0.14 eV under the measured ones in Hara's thesis (Kyoto University). So these values are this method's, and aren't known to be a real contact's.", "properties": {}}, "notes": ["with one cell, the barrier is that of the arrangement found, and another search could give a different one", "every interface is clean and at 0 K; the search lets the outer 3 to 4 Å of each crystal mix, which for a reactive metal can take up most or all of the contact, as that may be only 11 Å thick", "the search is short and can miss the lowest arrangement, and the barriers have no image lowering or band bending", "the k-mesh is shifted to leave out the zone's centre, so states at a band's very edge aren't sampled; a negative barrier means that the Fermi level lies in the band, and its size is rough", "VASP supplied the band edges' small steps from the k-mesh to the true extrema, and the spin–orbit shift"], "electron_barrier_eV": 0.54, "hole_barrier_eV": 1.68, "hse06_band_gap_eV": 2.22, "interface_energy_J_per_m2": 1.83, "interface_energy_with_no_reservoir_J_per_m2": 2.29, "values_are": "means over the cells", "cells_without_a_result": 0, "barrier_standard_error_eV": 0.27, "barrier_standard_error_is": "from the 0.27 eV by which such a contact's cells usually scatter", "chemical_potentials_against_the_elements_eV": {"Si": -0.36, "C": -0.36, "Ni": -0.46}, "cells": [{"contact_face": "(100)", "contact_strains_percent": [-0.7, -0.7], "area_angstrom2": 47.4, "formula": "C55Ni52Si80", "electron_barrier_eV": 0.54, "hole_barrier_eV": 1.68, "interface_energy_J_per_m2": 1.83, "rough_electron_barriers_at_the_semiconductors_upper_and_lower_faces_from_the_field_in_its_middle_eV": [0.37, 0.71], "k_mesh": [4, 4, 1], "largest_force_eV_per_angstrom": 0.046, "relaxation_settled": true, "thickest_mixed_layer_angstrom": 0.0, "contact_atoms": 72, "contact_atoms_over_3.6_angstrom_from_the_semiconductors": 56, "structure_from_the_learned_potential": {"lattice_angstrom": [[3.079, 6.157, 0.0], [-6.157, 3.079, 0.0], [-0.757, -0.796, 42.143]], "species": ["Ni", "Ni", "Ni", "Ni", "Ni", "Ni", "Ni", "Ni", "Si", "Si", "Si", "Si", "Ni", "Ni", "Ni", "Ni", "Si", "Si", "Si", "Si", "Si", "C", "C", "C", "C", "C", "Si", "Si", "Si", "Si", "Si", "C", "C", "C", "C", "C", "Si", "Si", "Si", "Si", "Si", "C", "C", "C", "C", "C", "Si", "Si", "Si", "Si", "Si", "C", "C", "C", "C", "C", "Si", "Si", "Si", "Si", "Si", "C", "C", "C", "C", "C", "Si", "Si", "Si", "Si", "Si", "C", "C", "C", "C", "C", "Si", "Si", "Si", "Si", "Si", "C", "C", "C", "C", "C", "Si", "Si", "Si", "Si", "Si", "C", "C", "C", "C", "C", "Si", "Si", "Si", "Si", "Si", "C", "C", "C", "C", "C", "Si", "Si", "Si", "Si", "Si", "C", "C", "C", "C", "C", "Si", "Si", "Si", "Si", "Si", "C", "C", "C", "C", "C", "Si", "Si", "Si", "Si", "Si", "Ni", "Ni", "Ni", "Ni", "Si", "Si", "Si", "Si", "Ni", "Ni", "Ni", "Ni", "Ni", "Ni", "Ni", "Ni", "Si", "Si", "Si", "Si", "Ni", "Ni", "Ni", "Ni", "Ni", "Ni", "Ni", "Ni", "Ni", "Ni", "Ni", "Ni", "Si", "Si", "Si", "Si", "Ni", "Ni", "Ni", "Ni", "Ni", "Ni", "Ni", "Ni", "Ni", "Ni", "Ni", "Ni", "Si", "Si", "Si", "Si", "Ni", "Ni", "Ni", "Ni"], "cartesian_positions_angstrom": [[-4.62, 3.09, -16.484], [-2.264, 3.877, -16.4], [2.262, 5.378, -16.401], [-1.542, 1.549, -16.366], [-3.081, 6.166, -16.399], [-0.753, 6.938, -16.362], [0.748, 2.319, -16.358], [-0.002, 4.629, -16.146], [-3.802, 4.487, -14.842], [-2.355, 7.848, -14.846], [0.823, 6.167, -14.665], [-0.824, 3.092, -14.665], [-3.052, 2.375, -14.616], [-0.029, 0.723, -14.613], [-1.677, 5.806, -14.319], [1.677, 3.451, -14.321], [0.212, 3.117, -12.543], [-3.081, 6.164, -12.54], [-0.211, 6.13, -12.542], [-3.419, 3.042, -12.483], [-5.822, 3.13, -12.482], [-0.0, 4.624, -11.445], [-3.086, 4.611, -11.445], [-3.073, 7.717, -11.445], [-0.02, 7.658, -11.44], [0.018, 1.592, -11.438], [-1.54, 1.546, -10.386], [1.547, 4.644, -10.362], [-1.548, 4.604, -10.363], [-1.547, 7.689, -10.331], [-4.611, 4.637, -10.331], [-1.546, 3.074, -9.273], [1.544, 6.174, -9.273], [-1.545, 6.144, -9.258], [1.543, 3.104, -9.259], [-4.619, 3.084, -9.256], [0.001, 6.16, -8.175], [-0.002, 3.085, -8.175], [-0.002, 0.007, -8.169], [-3.078, 3.08, -8.169], [-3.08, 6.162, -8.164], [-0.0, 7.698, -7.082], [-0.0, 4.622, -7.083], [-0.001, 1.546, -7.082], [-3.078, 7.703, -7.078], [-3.079, 4.62, -7.079], [-1.539, 7.699, -5.989], [-4.619, 4.619, -5.989], [1.539, 4.619, -5.989], [-1.54, 1.542, -5.99], [-1.539, 4.62, -5.99], [-4.618, 3.08, -4.9], [1.539, 3.08, -4.901], [1.539, 6.159, -4.901], [-1.54, 3.081, -4.901], [-1.54, 6.159, -4.901], [0.0, 6.157, -3.81], [-3.079, 3.079, -3.81], [-3.079, 6.157, -3.81], [0.0, 0.0, -3.81], [0.0, 3.079, -3.81], [-3.079, 1.539, -2.721], [-3.079, 4.618, -2.721], [-3.079, 7.696, -2.721], [0.0, 1.539, -2.721], [0.0, 4.618, -2.721], [1.539, 4.618, -1.633], [-1.539, 1.539, -1.633], [-1.539, 4.618, -1.633], [-1.539, 7.696, -1.633], [-4.618, 4.618, -1.633], [1.539, 6.157, -0.544], [-1.539, 3.079, -0.544], [-1.539, 6.157, -0.544], [-4.618, 3.079, -0.544], [1.539, 3.079, -0.544], [-3.079, 6.157, 0.544], [0.0, 0.0, 0.544], [0.0, 3.079, 0.544], [0.0, 6.157, 0.544], [-3.079, 3.079, 0.544], [-3.079, 7.696, 1.633], [0.0, 1.539, 1.633], [0.0, 4.618, 1.633], [-3.079, 1.539, 1.633], [-3.079, 4.618, 1.633], [-1.539, 4.618, 2.721], [-1.539, 7.696, 2.721], [-4.618, 4.618, 2.721], [1.539, 4.618, 2.721], [-1.539, 1.539, 2.721], [-1.539, 6.157, 3.81], [-4.618, 3.079, 3.81], [1.539, 3.079, 3.81], [1.539, 6.157, 3.81], [-1.539, 3.079, 3.81], [-0.001, 3.076, 4.9], [0.002, 6.154, 4.897], [-3.078, 3.077, 4.9], [-3.079, 6.156, 4.897], [0.001, -0.001, 4.9], [-3.079, 7.694, 5.989], [0.002, 7.692, 5.99], [0.002, 4.616, 5.989], [-3.08, 4.618, 5.989], [0.001, 1.537, 5.995], [-1.539, 7.687, 7.074], [-1.539, 4.619, 7.073], [1.54, 4.615, 7.08], [-4.615, 4.619, 7.083], [-1.54, 1.531, 7.083], [-4.626, 3.066, 8.159], [-1.53, 3.082, 8.16], [-1.539, 6.153, 8.178], [-4.596, 6.165, 8.185], [1.518, 6.143, 8.185], [-3.079, 3.073, 9.226], [0.012, 3.085, 9.249], [3.068, 6.14, 9.248], [-3.05, 6.162, 9.293], [-0.026, 6.141, 9.293], [0.0, 1.534, 10.282], [-3.065, 4.599, 10.334], [-3.092, 1.546, 10.335], [-0.011, 4.597, 10.404], [-3.066, 7.707, 10.403], [-1.519, 1.565, 11.373], [-4.637, 4.578, 11.375], [-1.572, 4.267, 11.45], [-1.505, 8.033, 11.454], [1.541, 4.613, 11.529], [1.821, 6.244, 13.168], [1.266, 2.978, 13.171], [-0.794, 7.58, 13.515], [-2.271, 4.717, 13.516], [-1.561, 2.424, 13.618], [-4.575, 3.716, 13.62], [-2.957, 6.997, 13.72], [-0.104, 5.294, 13.721], [0.009, 1.528, 15.037], [1.548, 4.608, 15.219], [-3.07, 3.067, 15.252], [-0.748, 3.804, 15.294], [-2.314, 8.486, 15.298], [-3.838, 5.369, 15.314], [0.775, 6.924, 15.312], [-1.53, 6.145, 15.421], [-1.527, 2.284, 17.049], [-4.607, 3.85, 17.048], [0.034, 5.372, 17.052], [-3.089, 6.92, 17.052], [-2.311, 4.557, 17.055], [0.756, 3.035, 17.008], [-0.745, 7.731, 17.055], [2.334, 6.178, 17.008], [-0.755, 3.834, 18.785], [-3.842, 5.378, 18.772], [0.781, 6.911, 18.782], [-2.306, 8.454, 18.773], [-3.07, 3.066, 18.815], [0.009, 1.526, 18.791], [-1.53, 6.144, 18.758], [1.548, 4.604, 18.758], [-1.527, 2.297, 20.526], [-4.607, 3.833, 20.53], [0.01, 5.374, 20.522], [-3.064, 6.916, 20.525], [-2.305, 4.622, 20.526], [0.796, 3.068, 20.525], [-0.774, 7.676, 20.525], [2.32, 6.129, 20.524], [-0.76, 3.834, 22.25], [-3.839, 5.373, 22.297], [0.778, 6.912, 22.248], [-2.3, 8.452, 22.285], [-3.068, 3.07, 22.27], [0.012, 1.525, 22.26], [-1.532, 6.142, 22.274], [1.547, 4.598, 22.281], [-1.521, 2.285, 24.003], [-4.599, 3.854, 23.998], [0.007, 5.382, 24.005], [-3.073, 6.892, 24.0], [-2.241, 4.59, 24.034], [0.719, 3.07, 24.034], [-0.734, 7.67, 24.001], [2.295, 6.158, 24.001]]}, "structure_relaxed_in_r2scan": {"lattice_angstrom": [[3.079, 6.157, 0.0], [-6.157, 3.079, 0.0], [-0.763, -0.778, 42.157]], "species": ["Ni", "Ni", "Ni", "Ni", "Ni", "Ni", "Ni", "Ni", "Si", "Si", "Si", "Si", "Ni", "Ni", "Ni", "Ni", "Si", "Si", "Si", "Si", "Si", "C", "C", "C", "C", "C", "Si", "Si", "Si", "Si", "Si", "C", "C", "C", "C", "C", "Si", "Si", "Si", "Si", "Si", "C", "C", "C", "C", "C", "Si", "Si", "Si", "Si", "Si", "C", "C", "C", "C", "C", "Si", "Si", "Si", "Si", "Si", "C", "C", "C", "C", "C", "Si", "Si", "Si", "Si", "Si", "C", "C", "C", "C", "C", "Si", "Si", "Si", "Si", "Si", "C", "C", "C", "C", "C", "Si", "Si", "Si", "Si", "Si", "C", "C", "C", "C", "C", "Si", "Si", "Si", "Si", "Si", "C", "C", "C", "C", "C", "Si", "Si", "Si", "Si", "Si", "C", "C", "C", "C", "C", "Si", "Si", "Si", "Si", "Si", "C", "C", "C", "C", "C", "Si", "Si", "Si", "Si", "Si", "Ni", "Ni", "Ni", "Ni", "Si", "Si", "Si", "Si", "Ni", "Ni", "Ni", "Ni", "Ni", "Ni", "Ni", "Ni", "Si", "Si", "Si", "Si", "Ni", "Ni", "Ni", "Ni", "Ni", "Ni", "Ni", "Ni", "Ni", "Ni", "Ni", "Ni", "Si", "Si", "Si", "Si", "Ni", "Ni", "Ni", "Ni", "Ni", "Ni", "Ni", "Ni", "Ni", "Ni", "Ni", "Ni", "Si", "Si", "Si", "Si", "Ni", "Ni", "Ni", "Ni"], "cartesian_positions_angstrom": [[-4.619, 3.078, -16.494], [-2.254, 3.876, -16.418], [2.254, 5.359, -16.426], [-1.54, 1.538, -16.381], [-3.079, 6.156, -16.412], [-0.756, 6.925, -16.377], [0.754, 2.31, -16.371], [0.0, 4.618, -16.121], [-3.805, 4.499, -14.88], [-2.354, 7.811, -14.881], [0.833, 6.188, -14.675], [-0.834, 3.046, -14.673], [-3.06, 2.396, -14.639], [-0.022, 0.677, -14.639], [-1.642, 5.796, -14.323], [1.644, 3.436, -14.321], [0.202, 3.113, -12.522], [-3.078, 6.154, -12.537], [-0.203, 6.117, -12.522], [-3.404, 3.022, -12.484], [-5.831, 3.13, -12.483], [0.0, 4.615, -11.429], [-3.082, 4.602, -11.443], [-3.074, 7.706, -11.443], [-0.018, 7.64, -11.426], [0.018, 1.59, -11.426], [-1.539, 1.538, -10.375], [1.55, 4.638, -10.353], [-1.55, 4.594, -10.353], [-1.55, 7.679, -10.325], [-4.607, 4.631, -10.326], [-1.549, 3.066, -9.262], [1.55, 6.166, -9.263], [-1.546, 6.137, -9.249], [1.546, 3.094, -9.25], [-4.618, 3.076, -9.251], [0.003, 6.154, -8.173], [-0.002, 3.079, -8.172], [0.001, 0.001, -8.164], [-3.079, 3.075, -8.164], [-3.079, 6.156, -8.158], [-0.0, 7.692, -7.078], [0.0, 4.617, -7.079], [0.0, 1.541, -7.078], [-3.076, 7.697, -7.073], [-3.081, 4.614, -7.073], [-1.538, 7.696, -5.986], [-4.619, 4.618, -5.986], [1.54, 4.618, -5.989], [-1.539, 1.539, -5.99], [-1.54, 4.617, -5.988], [-4.618, 3.078, -4.897], [1.539, 3.079, -4.898], [1.539, 6.157, -4.898], [-1.539, 3.077, -4.898], [-1.539, 6.155, -4.898], [0.0, 6.157, -3.81], [-3.079, 3.079, -3.81], [-3.079, 6.157, -3.81], [0.0, 0.0, -3.81], [0.0, 3.079, -3.81], [-3.079, 1.539, -2.721], [-3.079, 4.618, -2.721], [-3.079, 7.696, -2.721], [0.0, 1.539, -2.721], [0.0, 4.618, -2.721], [1.539, 4.618, -1.633], [-1.539, 1.539, -1.633], [-1.539, 4.618, -1.633], [-1.539, 7.696, -1.633], [-4.618, 4.618, -1.633], [1.539, 6.157, -0.544], [-1.539, 3.079, -0.544], [-1.539, 6.157, -0.544], [-4.618, 3.079, -0.544], [1.539, 3.079, -0.544], [-3.079, 6.157, 0.544], [0.0, 0.0, 0.544], [0.0, 3.079, 0.544], [0.0, 6.157, 0.544], [-3.079, 3.079, 0.544], [-3.079, 7.696, 1.633], [0.0, 1.539, 1.633], [0.0, 4.618, 1.633], [-3.079, 1.539, 1.633], [-3.079, 4.618, 1.633], [-1.539, 4.618, 2.721], [-1.539, 7.696, 2.721], [-4.618, 4.618, 2.721], [1.539, 4.618, 2.721], [-1.539, 1.539, 2.721], [-1.539, 6.157, 3.81], [-4.618, 3.079, 3.81], [1.539, 3.079, 3.81], [1.539, 6.157, 3.81], [-1.539, 3.079, 3.81], [-0.001, 3.079, 4.899], [0.002, 6.156, 4.896], [-3.078, 3.078, 4.899], [-3.08, 6.158, 4.896], [0.001, -0.0, 4.899], [-3.08, 7.696, 5.987], [0.003, 7.693, 5.988], [0.0, 4.618, 5.986], [-3.081, 4.62, 5.987], [0.0, 1.539, 5.994], [-1.538, 7.692, 7.069], [-1.54, 4.622, 7.069], [1.539, 4.618, 7.077], [-4.616, 4.624, 7.082], [-1.54, 1.534, 7.082], [-4.623, 3.069, 8.152], [-1.535, 3.088, 8.153], [-1.539, 6.157, 8.165], [-4.602, 6.171, 8.183], [1.524, 6.144, 8.183], [-3.079, 3.08, 9.219], [0.001, 3.092, 9.246], [3.078, 6.143, 9.246], [-3.049, 6.17, 9.28], [-0.028, 6.146, 9.281], [-0.0, 1.539, 10.276], [-3.081, 4.605, 10.324], [-3.076, 1.554, 10.324], [-0.024, 4.607, 10.403], [-3.054, 7.706, 10.403], [-1.506, 1.488, 11.376], [-4.651, 4.667, 11.376], [-1.598, 4.359, 11.461], [-1.48, 7.958, 11.462], [1.539, 4.617, 11.514], [1.832, 6.204, 13.178], [1.247, 3.027, 13.18], [-0.809, 7.596, 13.535], [-2.265, 4.706, 13.536], [-1.574, 2.435, 13.569], [-4.574, 3.71, 13.568], [-2.956, 6.962, 13.775], [-0.115, 5.339, 13.775], [0.005, 1.532, 14.994], [1.544, 4.612, 15.237], [-3.074, 3.072, 15.24], [-0.746, 3.793, 15.289], [-2.323, 8.507, 15.292], [-3.845, 5.366, 15.315], [0.775, 6.936, 15.313], [-1.535, 6.15, 15.434], [-1.54, 2.293, 17.05], [-4.607, 3.849, 17.05], [0.034, 5.371, 17.054], [-3.103, 6.93, 17.054], [-2.318, 4.555, 17.049], [0.753, 3.021, 17.002], [-0.746, 7.742, 17.05], [2.331, 6.202, 17.002], [-0.757, 3.839, 18.777], [-3.844, 5.383, 18.779], [0.776, 6.916, 18.789], [-2.311, 8.46, 18.77], [-3.073, 3.071, 18.823], [0.005, 1.531, 18.796], [-1.534, 6.149, 18.746], [1.544, 4.61, 18.753], [-1.532, 2.302, 20.522], [-4.614, 3.837, 20.526], [0.003, 5.378, 20.52], [-3.07, 6.921, 20.524], [-2.303, 4.63, 20.522], [0.791, 3.082, 20.522], [-0.782, 7.679, 20.524], [2.316, 6.127, 20.525], [-0.764, 3.839, 22.245], [-3.843, 5.378, 22.287], [0.776, 6.919, 22.246], [-2.303, 8.458, 22.283], [-3.071, 3.078, 22.268], [0.007, 1.531, 22.249], [-1.534, 6.149, 22.269], [1.543, 4.602, 22.288], [-1.527, 2.284, 24.006], [-4.602, 3.865, 23.987], [-0.002, 5.395, 24.008], [-3.082, 6.892, 23.989], [-2.233, 4.597, 24.034], [0.701, 3.072, 24.034], [-0.743, 7.686, 24.003], [2.3, 6.161, 24.002]]}}], "notes_on_the_results": {"notes": ["the search could add or remove atoms at the chemical potentials given, as if from a reservoir, and the interface energy includes what that gained; had the two crystals been their only source, with pure elements left over, the same cells would give 2.29 J/m², or less if those elements reacted in turn"]}, "run_times": ["structure search with the learned potential PET-MAD (187 atoms): 1,431 s on 16 vCPUs (AMD EPYC).", "r²SCAN relaxation in our DFT code (187 atoms): 237 s on 16 vCPUs (Intel Xeon).", "r²SCAN single point in our DFT code (187 atoms): 1,814 s on 16 vCPUs (Intel Xeon)."]}